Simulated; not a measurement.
{"formula": "CoAl", "space_group": "Pm-3m", "property": "phonon-limited electrical resistivity", "method": {"name": "An attempt at harmonic phonons and their coupling to each spin's electrons by linear response in PBEsol, without spin–orbit coupling", "program": "dft", "known_error": "It leaves out magnons and disorder of the spins, and in our tests it gave 0.24 to 0.79 times the measured resistivities of seven magnets that are ordered at 300 K, and Fe's current a polarisation of 21%, against 77% measured in a film (arXiv:2412.20531)."}, "notes": ["It's in PBEsol since the DFT code's linear response in r²SCAN doesn't take magnets.", "The remaining notes are on the crystal's structure and ground state.", "r²SCAN can give a metal moments that are too large, or that the real one lacks, and can choose the wrong order."], "caution": "The crystal's structure or ground state is in some doubt; see the notes after the results.", "values": {"resistivity_300K_microohm_cm": null}, "structure": {"cell": {"a": 2.834}, "sites": [["Co", "1a", 0, 0, 0], ["Al", "1b", 0.5, 0.5, 0.5]], "relaxed_in": "r²SCAN", "starting_structure": "a calculated one from the Materials Project"}, "ground_state": {"method": "r²SCAN", "program": "dft", "energy_above_hull_meV_per_atom": 0, "magnetic_order": "antiferromagnetic"}, "notes_on_the_results": {"notes": ["No value is given. PBEsol loses its moments, so the response would be of another state than the ground state's.", "The remaining notes are on the crystal's structure and ground state.", "In its magnetic order, a distortion strains the crystal by up to 1.7%, which is averaged out in the structure that is given."]}, "run_times": {"this_property": ["PBEsol single point (4 atoms, 180 k-points, spin-polarised): 5 s on 4 vCPUs (AMD EPYC).", "PBEsol relaxation, 2 runs (4 atoms): 11 s (784 k-points, 5 steps) and 38 s (4,608 k-points, 4 steps) on 4 vCPUs (AMD EPYC).", "PBEsol relaxation (4 atoms, 4,608 k-points, spin-polarised, 2 steps): 5 s on 16 vCPUs (AMD EPYC).", "Together these used 4.9 vCPU-minutes."]}}